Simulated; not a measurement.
{"molecule": "IrOBr2", "what": "The cross section and rate for the ionisation of dibromooxoiridium by electrons, with its polarisability, in the gas", "formula": "Br2IrO", "about": "Each species is calculated as one molecule in vacuum, in its lowest form found. Molecules are chosen to fill series, and some have never been made.", "series": ["The ions of MOBr2, in the gas", "The ions of Ir(O)X2, in the gas", "The ions of IrOₙBr2, in the gas", "The ions of IrOBrₙ, in the gas"], "method": {"structure": "The lowest form found of the neutral, a doublet, from starts that the learned potential OrbMol-v2 proposed. It was relaxed in ωB97X-D3(BJ), in PySCF.", "cross_section": "The binary-encounter-Bethe (BEB) model of Kim and Rudd (Phys. Rev. A 50, 3954), a formula with no fitted constant, on the binding and kinetic energies of Hartree–Fock orbitals from PySCF 2.15.1. Those are in def2-TZVP. The level with the largest share (59%) of the orbital that ωB97X-D3(BJ)'s ion lacks is moved to ωB97M-V's vertical ionisation energy, as is any that lies above that, and the others keep Hartree–Fock's energies, which are often too deep. The rates depend strongly on those levels, so they're rougher than the peak. It's the total over all the ions that a collision gives, but leaves out excitation followed by autoionisation. Orbitals of like energies are listed together. Atoms beyond Ne have that basis uncontracted, and SBKJC core potentials, after Huo and Kim (Chem. Phys. Lett. 319, 576). Ionisation from those cores is left out.", "on_G₀W₀'s_levels": "The same sum, on ωB97X-D3(BJ)'s orbitals in that basis, with their binding energies from PySCF's G₀W₀ (density-fitted, by analytic continuation), and with no level moved. Each estimates a band of the photoelectron spectrum, without spin–orbit coupling, though beyond about 20 eV a real band often breaks up into satellites. Levels that DFT puts deeper than 40 eV only keep DFT's energies, and are marked so. A level's make-up is Löwdin's, in the free atoms' orbitals. Each spin has levels of its own, which only roughly stand for the ion's multiplets.", "dipole_and_polarisability": "ωB97M-V without its VV10 term, in PySCF, with all electrons in x2c-TZVPPall and diffuse functions. The polarisability is the electronic part alone, from the dipole in small static fields."}, "checks_against_measurements": ["On 1 measured peak cross section of a transition metal's compound, BEB on Hartree–Fock's levels is off by 0.30 Å² (2.0%), but that is too few to judge. BEB on G₀W₀'s levels is off by 9.7%.", "The rates, and the cross sections away from the peak, aren't checked.", "On 23 measured first photoelectron bands of transition metals' compounds (mostly closed shells), G₀W₀ is off by a mean of 0.25 eV (2.6%) and at most 0.7 eV, which passes the limit of 5% that was set beforehand. Their deeper levels aren't checked.", "On 16 measured polarisabilities (of hydrides, halides, three metallocenes and OsO4), ωB97M-V is off by a mean of 0.31 Å³ (3.6%), which passes the limit of 6% that was set beforehand, as do its trends. It had no case like this one, so this counts as unchecked."], "doubts": ["Some of these results are doubtful; see the notes after them."], "vertical_ionisation_energy_eV": {"ωB97M-V": 9.66, "PBE0-D3(BJ)": 9.43, "r²SCAN-D4": 9.11, "B2GP-PLYP-D3(BJ)": 9.05, "CCSD(T)": 9.24}, "Hartree–Fock_orbitals_[binding_eV,kinetic_eV,electrons]": [[10.8, 33.8, 1], [11.0, 32.9, 1], [11.7, 36.9, 1, "moved to the ionisation energy"], [11.8, 37.8, 1], [11.9, 20.3, 2], [11.9, 43.9, 1], [12.4, 19.9, 1], [12.9, 23.0, 2], [13.2, 31.1, 1], [13.8, 33.4, 1], [14.1, 54.0, 1], [14.5, 48.3, 1], [15.1, 46.5, 2], [15.5, 31.2, 1], [15.9, 37.3, 1], [16.9, 45.9, 1], [17.9, 65.1, 1], [18.0, 53.8, 1], [18.6, 66.1, 1], [20.0, 61.6, 1], [28.7, 14.5, 4], [35.1, 80.1, 1], [37.8, 84.7, 1], [69.3, 60.5, 2], [70.4, 60.3, 3], [71.7, 59.8, 1], [117.8, 45.9, 2], [562.7, 794.7, 2]], "BEB_cross_section_Å²": {"10 eV": 0.0213, "12 eV": 0.29, "15 eV": 1.79, "20 eV": 4.82, "30 eV": 8.94, "50 eV": 12.3, "70 eV": 13.0, "100 eV": 12.6, "200 eV": 10.1, "500 eV": 5.98, "1000 eV": 3.64}, "its_peak": {"eV": 74, "Å²": 13.0}, "BEB_rate_coefficient_for_Maxwellian_electrons_m³_per_s": {"kT = 2 eV": {"value": 2.6e-16, "with_the_methods'_highest_and_lowest_ionisation_energies": [2.6e-16, 2.9e-16]}, "kT = 3 eV": {"value": 2.4e-15, "with_the_methods'_highest_and_lowest_ionisation_energies": [2.4e-15, 2.5e-15]}, "kT = 5 eV": {"value": 1.7e-14, "with_the_methods'_highest_and_lowest_ionisation_energies": [1.7e-14, 1.7e-14]}, "kT = 10 eV": {"value": 8.9e-14, "with_the_methods'_highest_and_lowest_ionisation_energies": [8.9e-14, 9.1e-14]}}, "on_G₀W₀'s_levels": {"G₀W₀_levels_[binding_eV,kinetic_eV,electrons,make-up]": [[9.5, 39.8, 1, "61% Br 4p, 39% Ir 5d"], [9.6, 59.7, 1, "44% Ir 5d, 29% Br 4p"], [9.8, 39.1, 1, "63% Br 4p, 37% Ir 5d"], [10.0, 46.6, 1, "66% Ir 5d"], [10.4, 45.7, 1, "62% Ir 5d"], [11.3, 21.6, 2, "94% Br 4p"], [11.7, 19.9, 1, "92% Br 4p"], [12.0, 23.4, 2, "84% Br 4p"], [12.0, 30.4, 1, "70% Br 4p"], [12.6, 34.3, 2, "65% Br 4p, 30% O 2p"], [12.7, 38.8, 2, "62% Ir 5d, 38% Br 4p"], [14.1, 54.2, 1, "56% O 2p, 41% Ir 5d"], [14.2, 29.6, 2, "58% Br 4p, 28% Ir 5d"], [15.6, 49.7, 2, "44% Ir 5d, 40% O 2p"], [15.7, 58.6, 1, "57% O 2p, 42% Ir 5d"], [15.7, 65.1, 1, "55% O 2p, 30% Ir 5d"], [16.1, 65.9, 1, "56% O 2p, 30% Ir 5d"], [24.7, 14.9, 4, "91% Br 4s"], [29.8, 82.4, 1, "81% O 2s"], [30.7, 84.0, 1, "82% O 2s"], [61.4, 61.0, 2, "100% Ir 5p", "DFT's"], [62.9, 60.6, 3, "98% Ir 5p", "DFT's"], [64.2, 60.2, 1, "97% Ir 5p", "DFT's"], [105.8, 46.8, 2, "98% Ir 5s", "DFT's"], [525.8, 793.9, 2, "100% O 1s", "DFT's"]], "BEB_cross_section_Å²": {"10 eV": 0.0691, "12 eV": 0.719, "15 eV": 2.89, "20 eV": 6.58, "30 eV": 11.2, "50 eV": 14.8, "70 eV": 15.4, "100 eV": 14.8, "200 eV": 11.7, "500 eV": 6.85, "1000 eV": 4.15}, "its_peak": {"eV": 70, "Å²": 15.4}, "BEB_rate_coefficient_for_Maxwellian_electrons_m³_per_s": {"kT = 2 eV": 4.5e-16, "kT = 3 eV": 3.7e-15, "kT = 5 eV": 2.3e-14, "kT = 10 eV": 1.2e-13}, "agreement": "Its first level, at 9.47 eV, is 3% below ωB97M-V's vertical ionisation energy without its spin–orbit shift. Its peak is 18% above that on Hartree–Fock's levels, and its rate at kT = 3 eV is 55% above theirs."}, "in_ωB97M-V": {"dipole_moment_D": 0.57, "mean_polarisability_Å³": 12.8}, "atoms_in_ωB97X-D3(BJ)_Å": "Ir 0.000 0.000 0.000; O 0.619 -0.977 -1.188; Br 0.156 2.308 -0.168; Br -1.042 -0.917 1.858", "notes_on_the_results": {"doubts": ["ωB97M-V is 0.43 eV from CCSD(T) for the vertical ionisation energy, so the main value is unsure.", "In the reference determinant of B2GP-PLYP-D3(BJ), IrOBr2⁺ at the neutral's structure is a mixture of spins (⟨S²⟩ is 0.27, against 0.00 for a pure singlet), which makes B2GP-PLYP-D3(BJ) less sure."]}, "run_times": ["ωB97X-D3(BJ) relaxations of a neutral species, with its vibrations, and its single points in four functionals and with spin–orbit coupling, and its ions at that structure, its Hartree–Fock orbitals and its dipole in small fields, in PySCF (4 atoms): 1,357 s on 8 vCPUs (AMD EPYC).", "ωB97X-D3(BJ) single points of a neutral and its cation, with the neutral's Hartree–Fock orbitals and G0W0 levels, in PySCF (4 atoms): 144 s on 4 vCPUs (AMD EPYC)."]}